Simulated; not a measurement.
{"formula": "NiIr2Te4", "space_group": "Fd-3m", "property": "Mössbauer parameters", "of": {"nucleus": "193Ir"}, "method": {"name": "r²SCAN", "program": "dft", "known_error": "These runs use's own PAW data, which differ from the ground state's."}, "notes": ["Spin–orbit coupling is left out, which can move the gradients at and beside Ir and Te. In our tests it moved some heavy elements' by next to nothing, and Bi's in Bi₂Se₃ by over half."], "values": {"sites": {"Ir": {"isomer_shift_mm_per_s": -0.28, "quadrupole_splitting_mm_per_s": -0.7, "Vzz_1e21_V_per_m2": -4.55, "asymmetry": 0, "Vzz_axis": "along ⟨111⟩"}}}, "structure": {"origin_choice": 2, "cell": {"a": 10.88}, "sites": [["Ir", "16c", 0, 0, 0], ["Ni", "8b", 0.375, 0.375, 0.375], ["Te", "32e", 0.2441, 0.2441, 0.2441]], "relaxed_in": "r²SCAN", "starting_structure": "a guess, made by putting other elements into a known structure and scaling its cell"}, "ground_state": {"method": "r²SCAN", "program": "dft", "energy_above_hull_meV_per_atom": 2, "magnetic_order": "none"}, "notes_on_the_results": {"notes": ["The parameters are for atoms at rest. Velocities are for the γ ray of 73 keV. The splitting has the sign of eQVzz, for the ground level's tabulated quadrupole moment Q of +751 mb (Stone, IAEA, INDC(NDS)-0833, 2021).", "By Löwdin's projections in the DFT code, Ir's d orbitals hold 8.15 electrons, and dxy + dx²−y² − (dxz + dyz)/2 − dz² is −0.15, with z along the axis of Vzz. These counts move charge from anions to cations, so they compare only between sites with like neighbours, and to about 0.03 electron. A positive imbalance makes Vzz more positive, but uneven p orbitals, which aren't counted, often outweigh it.", "The isomer shift is against Ir metal, from the density at the nucleus by a straight line that is fitted to the measured shifts of 7 sites. So few sites make the known error itself unsure, and five of them are complex ions, which we calculated in salts of our own choice."]}, "run_times": {"this_property": ["r²SCAN single point with electric field gradients (14 atoms, 9×9×9 k-mesh): 30 s on 4 vCPUs (Intel Xeon).", "r²SCAN single point with electric field gradients on a coarser k-mesh as a check (14 atoms, 7×7×7 k-mesh): 20 s on 4 vCPUs (Intel Xeon).", "r²SCAN single point (14 atoms, 7×7×7 k-mesh): 44 s on 4 vCPUs (Intel Xeon).", "Together these used 6.3 vCPU-minutes."]}}